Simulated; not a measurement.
{"formula": "C8H10K2N2Zn", "space_group": "C2/c", "property": "orbital make-up of the electronic states", "method": {"name": "r²SCAN+rVV10, with Löwdin's projections of the states", "program": "our DFT code", "known_error": "In our tests on 61 crystals, our DFT code and VASP agreed within 0.05 eV on a centre and 1 point on a share nine times in ten, but another choice of orbitals often changes a share by 10 to 60% of itself, and typically moves a centre by 0.1 eV, or by 0.3 for an early metal's d and 0.7 for a metal's p."}, "notes": ["Our DFT code projects the states on free atoms' orbitals, made orthogonal by Löwdin's method, and our own script averages over energy, so counts and shares are approximate.", "A shell's centre is the mean energy of the middle 80% of its filled states, over all its element's atoms, and its marks are the means around their 10% and 90% points. Its count includes its share of the bonds, so a formally empty shell has one too.", "What a shell has below the lowest energy that is counted, as in the 2s bands of N, O and F, is left out, so its count can be short.", "In our tests against measurement (in arXiv:1505.05245 and arXiv:2007.11150), r²SCAN put the d states of Zn and Cd 1.6 to 3.2 eV too high.", "Energies are from the valence-band top, and states are counted down to −12 eV, or −17 for K 3p and Zn 3d. A shell may have gaps between its marks, so its centre is a mean and needn't be a level. Weight in a distant band can pull a mark far out, and the centre too.", "The shares of the highest filled and the lowest empty state are means over any states that are degenerate with them. Those within 0.3 eV can differ, since a flatter band nearby can outweigh that state.", "The rest of the states lies in shells that aren't named, such as most elements' outer s, or in no orbital, as between the atoms. Most metals' empty p shells aren't projected on, so their neighbours' counts and shares take in part of that weight.", "The remaining notes are on the crystal's structure and ground state.", "The gap in r²SCAN+rVV10 is typically 20 to 30% too narrow, by our tests."], "caution": "The crystal's structure or ground state is in some doubt; see the notes after the results.", "structure": {"cell": {"a": 14.693, "b": 12.473, "c": 7.048, "beta": 111.52}, "sites": [["K", "4c", 0.25, 0.25, 0], ["K", "4e", 0, 0.1121, 0.25], ["Zn", "4e", 0, 0.8196, 0.25], ["C", "8f", 0.0752, 0.2656, 0.6118], ["C", "8f", 0.0994, 0.0889, 0.96], ["C", "8f", 0.1259, 0.3039, 0.5241], ["C", "8f", 0.1607, 0.0329, 0.0853], ["N", "8f", 0.119, 0.4199, 0.0441], ["H", "8f", 0.059, 0.3873, 0.0616], ["H", "8f", 0.1028, 0.4174, 0.8907], ["H", "8f", 0.1189, 0.499, 0.0789], ["H", "8f", 0.1692, 0.3364, 0.4446], ["H", "8f", 0.2126, 0.0172, 0.6964]], "relaxed_in": "r²SCAN+rVV10", "starting_structure": "a measured one from the Crystallography Open Database"}, "values": {"filled_shells": {"K 3p": {"electrons_per_atom": 6.0, "centre_eV": -11.37, "lower_mark_eV": -11.5, "upper_mark_eV": -11.2}, "Zn 3d": {"electrons_per_atom": 9.9, "centre_eV": -4.56, "lower_mark_eV": -4.9, "upper_mark_eV": -2.4}, "C 2p": {"electrons_per_atom": 3.1, "centre_eV": -1.92, "lower_mark_eV": -7.1, "upper_mark_eV": -0.4}, "N 2p": {"electrons_per_atom": 4.4, "centre_eV": -3.91, "lower_mark_eV": -5.9, "upper_mark_eV": -0.8}, "H 1s": {"electrons_per_atom": 0.5, "centre_eV": -6.39, "lower_mark_eV": -7.6, "upper_mark_eV": -4.8}}, "shares_within_0.3_eV_of_the_valence_band_top_percent": {"C 2p": 82, "Zn 3d": 5, "N 2p": 3, "H 1s": 1, "the rest": 9}, "shares_within_0.3_eV_of_the_conduction_band_bottom_percent": {"C 2p": 69, "H 1s": 5, "Zn 3d": 1, "N 2p": 1, "the rest": 25}, "shares_of_the_highest_filled_state_percent": {"C 2p": 86, "Zn 3d": 3, "N 2p": 3, "the rest": 7}, "shares_of_the_lowest_empty_state_percent": {"C 2p": 72, "H 1s": 4, "Zn 3d": 1, "the rest": 23}}, "ground_state": {"method": "r²SCAN+rVV10", "program": "our DFT code", "energy_above_hull_meV_per_atom": 384, "magnetic_order": "none"}, "notes_on_the_results": {"notes": ["The highest energy at which K 3p holds most of the states is −11.17 eV, and the next band begins 3.35 eV above that.", "The remaining notes are on the crystal's structure and ground state.", "Its volume ends 7% smaller than in the measured structure from which it began."]}, "run_times": {"this_property": ["Our DFT code, r²SCAN+rVV10 single point with density of states (46 atoms, 36 k-points, 324-point k-mesh for the density of states): 73 s on 16 vCPUs (AMD EPYC)."]}}